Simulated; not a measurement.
{"material": "AlN with Y on 25% of the cation sites, with the dopants filling adjacent basal planes in turn, stress-free", "series": ["AlN with 12 Y on cation sites, in a cell of 48 formula units, stress-free: the dopants' arrangement changes", "AlN with 12 X on cation sites, in a cell of 48 formula units, with the dopants filling adjacent basal planes in turn, stress-free: the element X changes", "AlN with n Y on cation sites, in a cell of 48 formula units, with the dopants filling adjacent basal planes in turn, stress-free: the number n changes"], "method": "Plane-wave PAW DFT in our DFT code, with static nuclei, in a neutral periodic cell of 48 formula units, Al36Y12N48. Structures were searched with the learned potential PET-MAD, which also proposed the steps, and relaxed on r²SCAN+rVV10's forces at the k-point (¼, ¼, ¼). Values in r²SCAN, PBEsol and LDA are each relaxed again in that functional, on its own lattice, and HSE06's are single points on the r²SCAN+rVV10 structures. Energies, gaps and charges are taken on four k-points that include Γ, after a search for lower electronic states, which also tries spin in the main method, and in the others if the gap is narrow. A gap is between the last filled and the first empty level there, a defect's included. The smooth cutoff is centred at 570 eV, or 510 eV in HSE06. The cell's size and c/a are free, and it keeps its hexagonal or cubic shape. Coordinations are Hoppe's effective ones, with their weighted bond lengths. The layered structure is the wurtzite's own cell, relaxed with each column's mean buckling held at zero, so it needn't be a minimum. Rock salt and zinc blende have a quasi-random arrangement of their own. Two cells' levels are lined up by the mean electrostatic potential at their N atoms. There is no vibrational, surface or interface energy.", "known_errors": ["The checks against measurements give mean differences, for r²SCAN+rVV10 unless another method is named. Our marks were set beforehand. A value's is in brackets, and changes between compositions or stresses have to be within 50% of their size, with 80% going the right way.", "The lattice constant a, against AlScN and GaScN films: 0.8% off on 13 values (mark 1%); the changes are 31% off; 9 of 9 go the right way. This met our marks.", "The ratio c/a, against AlScN, AlBN, GaScN and ZnMgO films: 0.9% off on 20 values (mark 1.5%); the changes are 33% off; 12 of 12 go the right way. This met our marks.", "The HSE06 gap, against AlScN, AlBN, AlYN and ZnMgO films: 12% off on 13 values (mark 10%); the changes are 39% off; 7 of 8 go the right way. This missed our marks.", "The dopant's share past which rock salt is lower than wurtzite, against where it first appears in films: 33% off on 4 values (mark 25%). This missed our marks. It's 49% against 35 to 40% in AlScN, 37% against 58% in ZnMgO, and 19% against 30% in AlCrN.", "Other dopants weren't checked, nor the effects of vacancies or strain.", "VASP's r²SCAN+rVV10 differs by 1% on 7 energies (of 339 meV per formula unit on average).", "In undoped crystals, on 33 energies (of 350 meV per formula unit on average), the differences from the RPA are 3% for r²SCAN+rVV10, 5% for r²SCAN, 9% for PBEsol, 6% for LDA and 4% for HSE06.", "A doped cell's stress-free phases are searched twice, the second time harder. So a lower form may remain.", "Another quasi-random arrangement of the dopants changed 36 energies between phases by 5% on average, and 27 meV per formula unit at most."], "energy_over_the_wurtzite_phase_meV_per_formula_unit": {"layered hexagonal (held flat)": {"r²SCAN+rVV10": 317.2, "r²SCAN": 322.9, "PBEsol": 260.5, "LDA": 270.7, "HSE06": 293.9, "methods_agree_on_the_sign": "yes"}, "rock salt": {"r²SCAN+rVV10": 161.4, "r²SCAN": 199.4, "PBEsol": 95.5, "LDA": 86.2, "HSE06": 159.2, "methods_agree_on_the_sign": "yes"}, "zinc blende": {"r²SCAN+rVV10": -66.1, "r²SCAN": -65.1, "PBEsol": -49.8, "LDA": -50.3, "HSE06": -65.3, "methods_agree_on_the_sign": "yes"}}, "lowest_of_these": {"r²SCAN+rVV10": "zinc blende", "r²SCAN": "zinc blende", "PBEsol": "zinc blende", "LDA": "zinc blende", "HSE06": "zinc blende"}, "changes": {"from": "AlN with Y on 25% of the cation sites, stress-free", "the wurtzite phase's own energy, in meV per formula unit": {"r²SCAN+rVV10": 183.6, "r²SCAN": 182.1, "PBEsol": 160.0, "LDA": 163.2, "HSE06": 187.7, "methods_agree_on_the_sign": "yes"}, "the layered hexagonal (held flat) phase's energy over the wurtzite phase's, in meV per formula unit": {"r²SCAN+rVV10": 83.0, "r²SCAN": 81.0, "PBEsol": 71.8, "LDA": 80.0, "HSE06": 67.4, "methods_agree_on_the_sign": "yes"}, "the rock salt phase's energy over the wurtzite phase's, in meV per formula unit": {"r²SCAN+rVV10": -183.6, "r²SCAN": -182.1, "PBEsol": -160.0, "LDA": -163.1, "HSE06": -187.7, "methods_agree_on_the_sign": "yes"}, "the zinc blende phase's energy over the wurtzite phase's, in meV per formula unit": {"r²SCAN+rVV10": -183.7, "r²SCAN": -182.1, "PBEsol": -160.0, "LDA": -163.1, "HSE06": -187.7, "methods_agree_on_the_sign": "yes"}, "the wurtzite phase's gap, in eV": {"r²SCAN+rVV10": -0.57, "r²SCAN": -0.56, "PBEsol": -0.6, "LDA": -0.46, "HSE06": -0.68, "methods_agree_on_the_sign": "yes"}, "the wurtzite phase's last filled and first empty levels, in eV": {"HSE06": [0.25, -0.43]}}, "phases": {"wurtzite": {"search": "PET-MAD relaxed 51 starts, of which 51 kept this phase, and r²SCAN+rVV10 refined 2.", "r²SCAN+rVV10": {"a_A": 3.245, "c_A": 5.302, "c_over_a": 1.634, "mean_u": 0.3777, "least_and_most_buckling_of_a_column_A": [0.53, 0.77], "volume_per_cation_site_A3": 24.18, "by_element": {"Y": {"coordination": 3.7, "bond_A": 2.144, "bader_charge_e": 1.84}, "Al": {"coordination": 4.0, "bond_A": 1.931, "bader_charge_e": 2.49}, "N": {"coordination": 3.7, "bond_A": 1.964, "bader_charge_e": -2.32}}}, "r²SCAN": {"a_A": 3.25, "c_A": 5.309}, "PBEsol": {"a_A": 3.251, "c_A": 5.292}, "LDA": {"a_A": 3.223, "c_A": 5.257}, "gap_eV": {"r²SCAN+rVV10": 2.79, "r²SCAN": 2.84, "PBEsol": 2.29, "LDA": 2.41, "HSE06": 3.46}}, "layered hexagonal (held flat)": {"r²SCAN+rVV10": {"a_A": 3.587, "c_A": 4.266, "c_over_a": 1.189, "mean_u": 0.5, "least_and_most_buckling_of_a_column_A": [0.0, 0.0], "volume_per_cation_site_A3": 23.77, "by_element": {"Y": {"coordination": 4.4, "bond_A": 2.127, "bader_charge_e": 1.95}, "Al": {"coordination": 4.6, "bond_A": 2.035, "bader_charge_e": 2.48}, "N": {"coordination": 4.5, "bond_A": 2.056, "bader_charge_e": -2.35}}}, "r²SCAN": {"a_A": 3.593, "c_A": 4.273}, "PBEsol": {"a_A": 3.59, "c_A": 4.256}, "LDA": {"a_A": 3.564, "c_A": 4.219}, "gap_eV": {"r²SCAN+rVV10": 1.83, "r²SCAN": 1.85, "PBEsol": 1.38, "LDA": 1.51, "HSE06": 2.58}, "last_filled_and_first_empty_levels'_shifts_from_the_wurtzite_phase_eV": {"HSE06": [0.92, 0.04]}}, "rock salt": {"search": "PET-MAD relaxed 67 starts, of which 67 kept this phase, and r²SCAN+rVV10 refined 8.", "r²SCAN+rVV10": {"a_A": 4.334, "volume_per_cation_site_A3": 20.35, "by_element": {"Al": {"coordination": 5.1, "bond_A": 2.034, "bader_charge_e": 2.5}, "Y": {"coordination": 5.7, "bond_A": 2.303, "bader_charge_e": 1.98}, "N": {"coordination": 4.8, "bond_A": 2.072, "bader_charge_e": -2.37}}}, "r²SCAN": {"a_A": 4.348}, "PBEsol": {"a_A": 4.321}, "LDA": {"a_A": 4.287}, "gap_eV": {"r²SCAN+rVV10": 2.48, "r²SCAN": 2.55, "PBEsol": 1.94, "LDA": 1.9, "HSE06": 3.19}, "last_filled_and_first_empty_levels'_shifts_from_the_wurtzite_phase_eV": {"HSE06": [0.35, 0.08]}}, "zinc blende": {"search": "PET-MAD relaxed 51 starts, of which 51 kept this phase, and r²SCAN+rVV10 refined 2.", "r²SCAN+rVV10": {"a_A": 4.58, "volume_per_cation_site_A3": 24.02, "by_element": {"Al": {"coordination": 4.0, "bond_A": 1.917, "bader_charge_e": 2.48}, "Y": {"coordination": 4.0, "bond_A": 2.212, "bader_charge_e": 1.94}, "N": {"coordination": 3.5, "bond_A": 1.945, "bader_charge_e": -2.34}}}, "r²SCAN": {"a_A": 4.588}, "PBEsol": {"a_A": 4.584}, "LDA": {"a_A": 4.547}, "gap_eV": {"r²SCAN+rVV10": 3.14, "r²SCAN": 3.18, "PBEsol": 2.68, "LDA": 2.68, "HSE06": 3.88}, "last_filled_and_first_empty_levels'_shifts_from_the_wurtzite_phase_eV": {"HSE06": [-0.35, 0.07]}}}, "r²SCAN+rVV10_structure_of_the_wurtzite_phase": {"cell_A": [[9.735, 0.0, 0.0], [0.0, 11.241, 0.0], [0.0, 0.0, 10.605]], "fractional_positions": {"Y": "0.9999 0.9999 0.9979; 0.1666 0.2500 0.9979; 0.9999 0.5000 0.9979; 0.1666 0.7499 0.9979; 0.3332 0.9999 0.9979; 0.4999 0.2500 0.9979; 0.3332 0.4999 0.9979; 0.4999 0.7500 0.9979; 0.6666 0.9999 0.9979; 0.8332 0.2500 0.9979; 0.6666 0.5000 0.9979; 0.8332 0.7500 0.9979", "Al": "0.0001 0.1667 0.2726; 0.1668 0.4167 0.2726; 0.0001 0.0000 0.5006; 0.1667 0.2500 0.5006; 0.9999 0.1667 0.7290; 0.1666 0.4167 0.7290; 0.0001 0.6667 0.2726; 0.1668 0.9167 0.2726; 0.0001 0.5000 0.5006; 0.1667 0.7500 0.5006; 0.9999 0.6667 0.7290; 0.1666 0.9167 0.7290; 0.3334 0.1667 0.2726; 0.5001 0.4167 0.2726; 0.3334 0.0000 0.5006; 0.5001 0.2500 0.5006; 0.3333 0.1667 0.7290; 0.4999 0.4167 0.7290; 0.3334 0.6667 0.2726; 0.5001 0.9167 0.2726; 0.3334 0.5000 0.5006; 0.5001 0.7500 0.5006; 0.3333 0.6667 0.7290; 0.4999 0.9167 0.7290; 0.6668 0.1667 0.2726; 0.8334 0.4167 0.2726; 0.6667 0.0000 0.5006; 0.8334 0.2500 0.5006; 0.6666 0.1667 0.7290; 0.8333 0.4167 0.7290; 0.6668 0.6667 0.2726; 0.8334 0.9167 0.2726; 0.6667 0.5000 0.5006; 0.8334 0.7500 0.5006; 0.6666 0.6667 0.7290; 0.8333 0.9167 0.7290", "N": "0.0001 0.0001 0.2195; 0.1668 0.2501 0.2195; 0.0001 0.1666 0.4509; 0.1667 0.4166 0.4509; 0.9999 0.0000 0.6793; 0.1666 0.2500 0.6793; 0.9999 0.1666 0.9056; 0.1666 0.4166 0.9056; 0.0001 0.5001 0.2195; 0.1668 0.7501 0.2195; 0.0001 0.6666 0.4509; 0.1667 0.9167 0.4509; 0.9999 0.5000 0.6793; 0.1666 0.7500 0.6793; 0.9999 0.6666 0.9056; 0.1666 0.9166 0.9056; 0.3335 0.0001 0.2195; 0.5001 0.2501 0.2195; 0.3334 0.1666 0.4509; 0.5001 0.4166 0.4509; 0.3333 0.0000 0.6793; 0.4999 0.2500 0.6793; 0.3332 0.1666 0.9056; 0.4999 0.4166 0.9056; 0.3335 0.5001 0.2195; 0.5001 0.7501 0.2195; 0.3334 0.6666 0.4509; 0.5001 0.9166 0.4509; 0.3333 0.5000 0.6793; 0.4999 0.7500 0.6793; 0.3332 0.6666 0.9056; 0.4999 0.9166 0.9056; 0.6668 0.0001 0.2195; 0.8335 0.2501 0.2195; 0.6667 0.1666 0.4509; 0.8334 0.4166 0.4509; 0.6666 0.0000 0.6793; 0.8333 0.2500 0.6793; 0.6666 0.1666 0.9056; 0.8332 0.4166 0.9056; 0.6668 0.5001 0.2195; 0.8335 0.7501 0.2195; 0.6667 0.6666 0.4509; 0.8334 0.9166 0.4509; 0.6666 0.5000 0.6793; 0.8333 0.7500 0.6793; 0.6666 0.6666 0.9056; 0.8332 0.9166 0.9056"}}, "run_times": ["one phase's search with PET-MAD, and its r²SCAN+rVV10 relaxations in our DFT code, 6 runs (96 atoms): 186 to 508 s each on 4 vCPUs (AMD EPYC).", "one route's r²SCAN+rVV10 relaxations and elastic bands in our DFT code, with starts and steps from PET-MAD (96 atoms): 912 s on 4 vCPUs (AMD EPYC).", "r²SCAN+rVV10 single points in our DFT code, with a search for lower electronic states and Bader charges (96 atoms): 645 s on 8 vCPUs (AMD EPYC 9755).", "the phases, bands and saddle relaxed again in r²SCAN, in our DFT code, with steps from PET-MAD (96 atoms): 460 s on 8 vCPUs (AMD EPYC 9755).", "r²SCAN single points in our DFT code, with a search for lower electronic states (96 atoms): 301 s on 8 vCPUs (AMD EPYC 9755).", "the phases, bands and saddle relaxed again in PBEsol, in our DFT code, with steps from PET-MAD (96 atoms): 564 s on 8 vCPUs (AMD EPYC 9755).", "PBEsol single points in our DFT code, with a search for lower electronic states (96 atoms): 70 s on 8 vCPUs (AMD EPYC 9755).", "the phases, bands and saddle relaxed again in LDA, in our DFT code, with steps from PET-MAD (96 atoms): 368 s on 8 vCPUs (AMD EPYC 9755).", "LDA single points in our DFT code, with a search for lower electronic states (96 atoms): 68 s on 8 vCPUs (AMD EPYC 9755).", "HSE06 single points in our DFT code, with a search for lower electronic states (96 atoms): 33 s on one H100."]}